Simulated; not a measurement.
{"formula": "Gd2C3", "space_group": "I-43d", "property": "orbital make-up of the electronic states", "method": {"name": "r²SCAN, with Löwdin's projections of the states", "program": "our DFT code", "known_error": "In our tests on 61 crystals, our DFT code and VASP agreed within 0.05 eV on a centre and 1 point on a share nine times in ten, but another choice of orbitals often changes a share by 10 to 60% of itself, and typically moves a centre by 0.1 eV, or by 0.3 for an early metal's d and 0.7 for a metal's p."}, "notes": ["Our DFT code projects the states on free atoms' orbitals, made orthogonal by Löwdin's method, and our own script averages over energy, so counts and shares are approximate.", "A shell's centre is the mean energy of the middle 80% of its filled states, over all its element's atoms, and its marks are the means around their 10% and 90% points. Its count includes its share of the bonds, so a formally empty shell has one too.", "r²SCAN puts Gd's filled 4f states about 3 eV too high, and its empty ones too low.", "Energies are from the Fermi level, and states are counted down to −12 eV, or −17 for Gd 5d and C 2p. A shell may have gaps between its marks, so its centre is a mean and needn't be a level. Weight in a distant band can pull a mark far out, and the centre too.", "Densities of states are of both spins, and are converged to about 5%, except beside narrow peaks and in dips. Those at the Fermi level are averaged over about 0.1 eV, so beside a steep edge they take in its tail.", "The rest of the states lies in shells that aren't named, such as most elements' outer s, or in no orbital, as between the atoms. Most metals' empty p shells aren't projected on, so their neighbours' counts and shares take in part of that weight.", "The d shell of Gd is wide enough to take in part of the neighbours' states, so its weight in the filled states and at the Fermi level can be too high.", "These states are calculated without spin–orbit coupling, which would split Gd 4f.", "The remaining notes are on the crystal's structure and ground state.", "r²SCAN can choose the wrong magnetic order in a metal."], "values": {"filled_shells": {"Gd 5d": {"electrons_per_atom": 2.0, "centre_eV": -3.38, "lower_mark_eV": -9.5, "upper_mark_eV": -0.4}, "Gd 4f": {"electrons_per_atom": 7.0, "centre_eV": -5.11, "lower_mark_eV": -5.3, "upper_mark_eV": -4.8}, "C 2p": {"electrons_per_atom": 3.1, "centre_eV": -4.87, "lower_mark_eV": -9.9, "upper_mark_eV": -2.1}}, "states_at_the_fermi_level_per_eV_per_atom": 0.13, "mean_states_per_eV_per_atom_in_ranges_from_the_fermi_level": {"−1.5 to 0 eV": 0.4, "−0.3 to 0 eV": 0.21, "0 to 0.3 eV": 0.3, "0 to 1.5 eV": 0.44}, "shares_at_the_fermi_level_percent": {"Gd 5d": 50, "C 2p": 36, "Gd 4f": 8, "the rest": 7}, "states_at_the_fermi_level_per_eV_per_atom_of_its_element": {"Gd 5d": 0.16, "Gd 4f": 0.024, "C 2p": 0.075}}, "structure": {"cell": {"a": 8.344}, "sites": [["Gd", "16c", 0.0514, 0.0514, 0.0514], ["C", "24d", 0.2956, 0, 0.25]], "relaxed_in": "r²SCAN", "starting_structure": "a calculated one from the Materials Project"}, "ground_state": {"method": "r²SCAN", "program": "our DFT code", "energy_above_hull_meV_per_atom": 23, "magnetic_order": "antiferromagnetic"}, "notes_on_the_results": {"notes": ["Within 1.5 eV of the Fermi level the density of states, per eV and atom and averaged over about 0.1 eV, is highest (0.72) at +0.75 eV. It stays above half of that from +0.23 to +1.18 eV. Unaveraged, it is under 0.002, as in a gap or a very light band, from about −3.41 to −1.36 eV."]}, "run_times": {"this_property": ["Our DFT code, r²SCAN single point with density of states (20 atoms, 6×6×6 k-mesh, 11×11×11 k-mesh for the density of states, spin-polarised): 1.8 min on 16 vCPUs (AMD EPYC)."]}}